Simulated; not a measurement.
{"formula": "Cr23C6", "space_group": "Fm-3m", "property": "magnetic moments under pressure", "method": {"name": "r²SCAN, from cells of slightly less and more volume with the shape and atoms relaxed, at 0 K", "program": "dft", "known_error": "In our tests of r²SCAN on three strongly magnetic metals, the net moment's fall with pressure was within 12% of the measured one in two of them, but three times too small in YFe₂, and in 29 crystals whose d ln m/d ln V was 1 or more, another meta-GGA found no magnetic order in half, and typically differed by a factor of two in the rest."}, "notes": ["r²SCAN can give V, Cr or Mn moments that are too large, or that the real metal lacks, and may then make it far too soft. In one test, on ten metals in which a third or more of the atoms were of those elements and had at least 1 μB, three bulk moduli were 24 to 43% below the measured ones, and the rest within 18%.", "The remaining notes are on the crystal's structure and ground state.", "r²SCAN puts the magnetic metals Cr, Fe and Co too low in energy beside many of their compounds, so one that has been made can seem unstable, most of all where that element is among its competing phases.", "r²SCAN can give a metal moments that are too large, or that the real one lacks, and can choose the wrong order."], "caution": "Some of these results are doubtful; see the notes after them.", "structure": {"cell": {"a": 10.715}, "sites": [["Cr", "4a", 0, 0, 0], ["Cr", "8c", 0.25, 0.25, 0.25], ["Cr", "32f", 0.3824, 0.3824, 0.3824], ["Cr", "48h", 0, 0.17, 0.17], ["C", "24e", 0.2733, 0, 0]], "relaxed_in": "r²SCAN", "starting_structure": "a measured one from the Crystallography Open Database"}, "values": {"log_moment_slope_with_log_volume": 6.23, "hydrostatic_bulk_modulus_GPa": 71.6}, "ground_state": {"method": "r²SCAN", "program": "dft", "energy_above_hull_meV_per_atom": 95, "magnetic_order": "ferrimagnetic", "kind_of_order_is_decided_in_this_method": false}, "notes_on_the_results": {"notes": ["With 2% less and more volume (steps of 0.02 in ln V), and the shape and atoms relaxed, in the same magnetic order, the pressure changes by +1.45 and −1.41 GPa, which is a bulk modulus of 71.6 GPa.", "The integral of the spin density's size, which is 1.55 μB per atom, changes by −13.58% when squeezed and by +11.35% when stretched, so d ln m/d ln V is 6.23. The net moment changes by −0.011 and +0.103 μB per formula unit.", "Its elastic constants give a hydrostatic bulk modulus of 75.7 GPa instead, so the modulus and any slopes are rough.", "The remaining notes are on the crystal's structure and ground state.", "The magnetic order is undecided, since most of the net moment is that of Cr spins, alone or in chains or layers, on which the other spins' couplings largely cancel, and no order was obtained that differs only in that these alternate.", "In its magnetic order, a distortion strains the crystal by up to 0.3% and shifts atoms by up to 0.07 Å, which is averaged out in the structure that is given."]}, "run_times": {"this_property": ["r²SCAN relaxation in a fixed cell, 11 runs (29 atoms, 7×7×7 k-mesh, spin-polarised): from 53 min to 2.7 h (both of those: 5 steps) on 16 vCPUs, summing to 17 h."]}}